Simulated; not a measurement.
{"material": "amorphous SiO₂/largely crystalline HfO₂ with an oxide layer of 50% Ag and 50% V", "family": "dipole layers between amorphous silica and largely crystalline hafnia", "design": {"dopant": "Ag", "codopant": "V", "share": 50}, "added_cations_1e14_per_cm2": {"Ag": 3.63, "V": 3.63}, "method": "Learned potentials made this structure. NEP89 quenched the two films, and PET-MAD relaxed them, and then, with every mass set to 25 u, melted the middle of the stack at 5000 K, held it at 3200 K for 4.5 ps, cooled it to 1400 K in 9 ps and then to 100 K, and relaxed it. r²SCAN at 500 eV (PAW, Γ point, dipole correction) then relaxed it for up to 12 steps, towards 0.12 eV/Å. Atoms tagged 0 stayed where the potentials put them, and those tagged 2 moved as one body. The undoped stacks' and crystalline oxides' values were calculated beforehand in the DFT code, with the same PAW files. A threshold shift is the vacuum step of a blank, which is the same stack with a layer of HfO₂, less this stack's.", "check_against_measurements": "This method missed its check: for six elements, differences between mean shifts were 0.32 V off, where 0.25 was allowed and predicting no change gives 0.44. That supports a large change's direction, and not its size. The other quantities are unchecked. No measured shift was compared for Ag. No measured shift was compared for V.", "limits": "There is no silicon channel, gate metal or fixed charge, and the layer was put at the interface by hand. The potentials have no explicit long-range electrostatics. PET-MAD's energies favour large dipoles more than r²SCAN's do, so it probably exaggerates differences between layers. The slab's free faces can set its gap. The melt's height is fixed by an assumed volume for each oxide, which the added thickness mostly repeats.", "note": "This is one small glass. Its step scatters from glass to glass by 0.6 to 1.2 V, depending on the layer, so only the mean of many is a prediction. A state's shares are as the DFT code divides it among the atoms, and another division would give other shares.", "zero_of_the_shifts": "The blank only adds HfO₂ to HfO₂, which should shift nothing, yet its vacuum step lies 0.26 ± 0.05 V from that of the stack with no layer, for an unknown cause. So the zero of these shifts is unsure by about that much, and those from the blank were mostly more negative than the measured ones.", "threshold_shift_of_all_cells_V": {"mean": -0.588, "standard_error": 0.077, "cells": 123, "mean_from_the_stack_with_no_layer": -0.32}, "r2SCAN": {"vacuum_step_hafnia_less_silica_eV": 0.461, "slab_gap_eV": 1.885, "highest_filled_state_shares": {"O": 0.44, "Si": 0.01, "Hf": 0.03, "Ag": 0.52, "V": 0.0}, "lowest_empty_state_shares": {"O": 0.24, "Si": 0.0, "Hf": 0.03, "Ag": 0.0, "V": 0.72}, "threshold_shift_V": -1.411, "largest_force_left_eV_per_angstrom": 0.109, "dopants": {"Ag": {"effective_coordination_number": 3.55, "oxygen_bond_angstrom": 2.335, "share_of_its_oxygens_on_Si": 0.87, "share_of_its_oxygens_on_Hf": 0.27}, "V": {"effective_coordination_number": 3.81, "oxygen_bond_angstrom": 1.712, "share_of_its_oxygens_on_Si": 0.25, "share_of_its_oxygens_on_Hf": 0.62}}, "Si_O_Si_bridges": 43, "oxygens_on_one_Si": 10, "O_O_bonds": 0}, "structure_from_the_learned_potentials": {"cell_angstrom": [10.5, 10.5, 29.0], "elements": "O O O O Si O O Si O O O Si O O Si O O Si O O O O O O O O O O Si O Si O Si O O Si O Si O O O O Si O Si O O Si O O Si Si Si O O Si O O O O O Si Si O Si Si O Si Si Si O O O O O O O O O O Hf Hf Hf Hf Hf O Hf O O Hf Hf O O O O O O O O Hf O O O Hf Hf O Hf O O Hf Hf O Hf O O Hf O O O O O O Hf O O Hf Hf Hf O O Hf Hf Hf O Hf O O O O O O O O O O Ag V Ag O O Ag O V O O O O O V V Ag O O O", "tags": "01000010101100001000110010110110011101110110101010101000111111100011011021212121222121112212122222112212122111122221211112211211211122221111122111111111111111111111", "positions_angstrom": [[1.927, 1.31, 7.497], [7.992, 6.858, 11.574], [3.949, 4.829, 5.726], [0.362, 1.265, 5.376], [1.901, 1.433, 5.864], [4.692, 8.739, 5.242], [6.216, 5.534, 12.904], [2.369, 4.428, 5.856], [10.299, 0.126, 14.392], [0.579, 6.617, 7.3], [0.127, 7.153, 11.572], [4.698, 6.057, 13.112], [9.398, 4.539, 7.077], [5.057, 4.369, 7.926], [8.849, 8.543, 5.922], [2.846, 0.21, 5.35], [9.325, 9.13, 12.517], [0.757, 1.27, 8.613], [10.086, 7.746, 5.2], [2.122, 8.178, 5.721], [8.799, 1.196, 12.432], [8.307, 4.267, 12.198], [7.41, 8.107, 5.289], [7.438, 3.297, 8.302], [5.164, 2.684, 9.813], [5.612, 6.641, 6.535], [4.72, 8.066, 9.548], [2.646, 6.414, 10.327], [5.364, 5.053, 6.496], [2.299, 2.717, 12.22], [2.898, 3.755, 13.33], [6.166, 9.104, 7.36], [8.04, 3.655, 6.825], [1.129, 2.313, 15.645], [0.258, 4.942, 9.382], [9.932, 8.812, 8.785], [9.86, 1.13, 7.809], [5.345, 2.684, 15.088], [6.935, 10.346, 13.812], [1.132, 2.076, 9.957], [2.357, 2.89, 5.302], [8.888, 8.715, 10.023], [7.28, 5.382, 11.683], [6.804, 4.389, 6.014], [1.911, 1.452, 11.321], [1.598, 4.3, 7.311], [3.339, 0.898, 10.778], [5.981, 8.136, 6.052], [2.423, 8.622, 11.022], [1.528, 5.65, 5.101], [4.9, 1.165, 10.365], [9.491, 1.085, 6.222], [6.094, 3.829, 9.107], [8.904, 10.156, 5.77], [3.611, 9.394, 7.548], [0.962, 7.053, 5.782], [3.742, 4.877, 12.507], [0.599, 7.777, 9.191], [0.837, 0.464, 11.996], [0.46, 10.136, 9.04], [6.549, 4.915, 10.25], [9.162, 7.955, 11.434], [3.721, 7.645, 10.751], [8.875, 8.168, 7.496], [4.966, 9.235, 8.439], [0.256, 5.11, 7.815], [4.545, 7.316, 12.076], [1.347, 7.447, 10.534], [3.306, 9.262, 5.948], [9.96, 0.091, 12.848], [5.269, 0.116, 9.213], [8.444, 2.309, 6.002], [2.551, 6.527, 23.837], [0.441, 0.555, 18.027], [2.546, 1.278, 23.84], [2.712, 10.448, 15.938], [6.048, 8.967, 23.896], [2.797, 5.48, 20.066], [4.296, 1.317, 21.886], [6.008, 5.292, 20.181], [9.549, 5.156, 22.365], [4.299, 2.571, 23.47], [0.8, 7.819, 23.467], [3.86, 6.835, 16.517], [7.797, 7.82, 23.467], [9.153, 8.132, 19.552], [2.772, 4.227, 18.497], [9.608, 0.223, 20.24], [7.798, 1.32, 21.885], [0.799, 2.569, 23.468], [0.873, 1.507, 19.815], [2.549, 8.968, 23.899], [7.913, 0.518, 18.23], [0.8, 4.041, 22.079], [0.795, 1.319, 21.884], [2.549, 3.719, 23.897], [9.547, 6.524, 23.838], [7.796, 6.57, 21.883], [4.597, 5.56, 18.009], [0.819, 0.48, 16.04], [6.047, 6.526, 23.837], [9.549, 3.715, 23.891], [0.273, 6.453, 15.169], [2.551, 10.406, 22.37], [9.305, 9.7, 18.444], [6.048, 1.278, 23.84], [6.048, 5.156, 22.366], [6.072, 7.917, 20.228], [9.298, 5.346, 20.199], [7.883, 6.708, 19.789], [4.229, 1.48, 19.726], [7.798, 9.293, 22.08], [6.049, 10.406, 22.37], [9.549, 8.964, 23.891], [6.049, 3.718, 23.894], [7.941, 1.732, 19.752], [4.296, 6.568, 21.88], [4.803, 8.806, 15.948], [2.572, 0.237, 20.215], [2.51, 2.72, 19.907], [4.325, 8.043, 18.444], [4.298, 4.041, 22.08], [4.298, 7.818, 23.467], [0.911, 3.704, 17.979], [3.929, 3.055, 14.368], [7.799, 2.571, 23.468], [0.869, 4.271, 15.889], [6.123, 4.015, 18.268], [4.299, 9.291, 22.081], [0.05, 6.298, 17.768], [9.442, 4.373, 18.389], [4.486, 6.57, 19.84], [9.55, 10.406, 22.368], [0.802, 9.292, 22.081], [2.549, 5.156, 22.367], [7.798, 4.043, 22.078], [2.581, 5.183, 16.621], [6.045, 2.576, 19.845], [4.599, 0.078, 18.083], [9.737, 2.756, 19.791], [7.878, 3.093, 18.194], [9.549, 1.274, 23.84], [0.798, 6.567, 21.883], [5.184, 1.137, 15.602], [5.901, 0.946, 11.602], [8.009, 4.266, 14.739], [0.467, 7.362, 16.558], [9.583, 3.592, 10.576], [10.15, 8.96, 16.674], [4.391, 6.391, 14.64], [2.625, 4.207, 9.712], [5.91, 10.492, 20.169], [4.34, 10.336, 16.37], [5.923, 3.705, 16.163], [2.158, 7.806, 16.653], [1.627, 4.449, 13.986], [4.26, 2.915, 18.153], [7.619, 5.591, 18.142], [7.071, 1.13, 12.93], [5.747, 9.115, 18.964], [10.194, 5.174, 13.076], [6.49, 2.517, 13.886], [7.009, 8.721, 18.014], [9.462, 4.251, 16.301]]}, "structure_after_r2SCAN": {"cell_angstrom": [10.5, 10.5, 29.0], "elements": "O O O O Si O O Si O O O Si O O Si O O Si O O O O O O O O O O Si O Si O Si O O Si O Si O O O O Si O Si O O Si O O Si Si Si O O Si O O O O O Si Si O Si Si O Si Si Si O O O O O O O O O O Hf Hf Hf Hf Hf O Hf O O Hf Hf O O O O O O O O Hf O O O Hf Hf O Hf O O Hf Hf O Hf O O Hf O O O O O O Hf O O Hf Hf Hf O O Hf Hf Hf O Hf O O O O O O O O O O Ag V Ag O O Ag O V O O O O O V V Ag O O O", "tags": "01000010101100001000110010110110011101110110101010101000111111100011011021212121222121112212122222112212122111122221211112211211211122221111122111111111111111111111", "positions_angstrom": [[1.927, 1.31, 7.497], [7.981, 6.758, 11.599], [3.949, 4.829, 5.726], [0.362, 1.265, 5.376], [1.901, 1.433, 5.864], [4.692, 8.739, 5.242], [6.157, 5.485, 12.946], [2.369, 4.428, 5.856], [10.241, 0.026, 14.359], [0.579, 6.617, 7.3], [0.113, 7.092, 11.548], [4.625, 6.009, 13.163], [9.398, 4.539, 7.077], [5.057, 4.369, 7.926], [8.849, 8.543, 5.922], [2.846, 0.21, 5.35], [9.278, 9.076, 12.478], [0.757, 1.27, 8.613], [10.086, 7.746, 5.2], [2.122, 8.178, 5.721], [8.745, 1.156, 12.445], [8.169, 4.119, 12.182], [7.41, 8.107, 5.289], [7.438, 3.297, 8.302], [5.142, 2.657, 9.784], [5.612, 6.641, 6.535], [4.71, 8.071, 9.559], [2.652, 6.397, 10.302], [5.364, 5.053, 6.496], [2.242, 2.691, 12.21], [2.79, 3.704, 13.377], [6.166, 9.104, 7.36], [8.04, 3.655, 6.825], [0.836, 2.247, 15.705], [0.308, 4.955, 9.378], [9.931, 8.79, 8.8], [9.86, 1.13, 7.809], [5.23, 2.593, 15.125], [6.868, 10.328, 13.819], [1.119, 2.07, 9.95], [2.357, 2.89, 5.302], [8.869, 8.618, 10.008], [7.207, 5.306, 11.707], [6.804, 4.389, 6.014], [1.869, 1.42, 11.32], [1.598, 4.3, 7.311], [3.307, 0.886, 10.764], [5.981, 8.136, 6.052], [2.418, 8.587, 11.055], [1.528, 5.65, 5.101], [4.875, 1.152, 10.376], [9.491, 1.085, 6.222], [6.078, 3.808, 9.107], [8.904, 10.156, 5.77], [3.611, 9.394, 7.548], [0.962, 7.053, 5.782], [3.648, 4.839, 12.57], [0.631, 7.784, 9.186], [0.78, 0.426, 11.963], [0.429, 10.13, 9.036], [6.466, 4.906, 10.259], [9.142, 7.872, 11.43], [3.718, 7.62, 10.765], [8.875, 8.168, 7.496], [4.966, 9.235, 8.439], [0.256, 5.11, 7.815], [4.52, 7.255, 12.094], [1.347, 7.42, 10.54], [3.306, 9.262, 5.948], [9.904, 0.043, 12.822], [5.261, 0.112, 9.214], [8.444, 2.309, 6.002], [2.322, 6.366, 23.87], [0.284, 0.389, 18.047], [2.318, 1.117, 23.873], [2.564, 10.5, 15.855], [5.82, 8.806, 23.928], [2.582, 5.315, 20.098], [4.067, 1.156, 21.918], [5.77, 5.158, 20.209], [9.321, 4.995, 22.398], [4.07, 2.41, 23.503], [0.572, 7.658, 23.5], [3.631, 6.774, 16.552], [7.569, 7.659, 23.5], [8.818, 8.006, 19.46], [2.55, 4.131, 18.499], [9.377, 0.063, 20.253], [7.57, 1.159, 21.918], [0.571, 2.408, 23.501], [0.662, 1.307, 19.87], [2.321, 8.807, 23.932], [7.757, 0.449, 18.215], [0.572, 3.88, 22.112], [0.566, 1.158, 21.916], [2.321, 3.558, 23.93], [9.319, 6.363, 23.87], [7.568, 6.408, 21.916], [4.366, 5.47, 18.038], [0.651, 0.398, 16.059], [5.819, 6.365, 23.87], [9.321, 3.554, 23.924], [0.018, 6.375, 15.091], [2.323, 10.245, 22.404], [9.096, 9.6, 18.429], [5.82, 1.116, 23.873], [5.82, 4.995, 22.399], [5.842, 7.777, 20.193], [9.086, 5.215, 20.206], [7.635, 6.551, 19.832], [3.994, 1.383, 19.761], [7.57, 9.132, 22.112], [5.82, 10.245, 22.403], [9.321, 8.803, 23.924], [5.821, 3.557, 23.927], [7.74, 1.606, 19.78], [4.068, 6.406, 21.913], [4.557, 8.735, 15.977], [2.362, 0.091, 20.257], [2.244, 2.575, 19.847], [3.981, 7.937, 18.486], [4.07, 3.88, 22.113], [4.07, 7.657, 23.5], [0.676, 3.705, 17.95], [3.815, 2.953, 14.385], [7.571, 2.41, 23.501], [0.636, 4.219, 15.907], [5.89, 3.911, 18.345], [4.07, 9.13, 22.114], [-0.142, 6.284, 17.7], [9.218, 4.254, 18.416], [4.236, 6.45, 19.877], [9.322, 10.245, 22.401], [0.574, 9.131, 22.114], [2.321, 4.994, 22.4], [7.57, 3.881, 22.111], [2.357, 5.153, 16.627], [5.821, 2.436, 19.884], [4.272, 0.0, 18.1], [9.556, 2.602, 19.767], [7.648, 3.001, 18.257], [9.321, 1.113, 23.873], [0.569, 6.406, 21.916], [5.111, 1.055, 15.658], [5.861, 0.951, 11.62], [7.589, 4.604, 14.954], [0.242, 7.321, 16.473], [9.643, 3.896, 10.714], [9.904, 8.889, 16.612], [4.314, 6.335, 14.688], [2.639, 4.167, 9.816], [5.669, 10.362, 20.17], [4.157, 10.287, 16.377], [5.728, 3.653, 16.206], [1.931, 7.782, 16.513], [1.489, 4.347, 14.019], [4.049, 2.822, 18.183], [7.383, 5.495, 18.156], [7.023, 1.128, 12.966], [5.42, 9.013, 18.989], [9.894, 5.146, 13.28], [6.4, 2.471, 13.94], [6.613, 8.759, 17.946], [9.22, 4.224, 16.298]]}, "run_times": ["melt and quench of 2 cells with the learned potential PET-MAD, 64 runs (164 atoms): 2,254 to 5,257 s each on 4 vCPUs (AMD EPYC, Intel Xeon).", "r²SCAN relaxation, 126 runs (164 atoms): 85 to 1,202 s each on 16 vCPUs (AMD EPYC, Intel Xeon).", "HSE06 single point, 4 runs (164 atoms): 884 to 1,703 s each on 16 vCPUs (Intel Xeon)."]}